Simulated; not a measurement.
{"title": "Selective deposition: MoCl₅ [molybdenum pentachloride] on a layer of the inhibitor SiMe(NMe₂)₃ [tris(dimethylamino)(methyl)silane] on amorphous SiO₂ with 4.1 OH per nm²", "layer": {"each_molecule_binds_by": "SiMe(NMe₂)₃ + H* → SiC₅H₁₅N₂* + C₂H₇N", "molecules_in_the_full_cell": 2, "molecules_per_nm2": 1.4, "note": "The layer is taken as given here, whether or not it would form and last at a process's temperature."}, "notation": "A star marks what is bound to the surface, and an inhibitor's group is written as its formula in square brackets.", "series": [{"series": "Selective deposition: MoCl₅ [molybdenum pentachloride] on a layer of SiMe(NMe₂)₃ [tris(dimethylamino)(methyl)silane] on each surface", "what_changes": "the surface"}, {"series": "Selective deposition: each precursor on a layer of SiMe(NMe₂)₃ [tris(dimethylamino)(methyl)silane] on amorphous SiO₂ with 4.1 OH per nm²", "what_changes": "the precursor"}, {"series": "Selective deposition: MoCl₅ [molybdenum pentachloride] on a layer of each inhibitor on amorphous SiO₂ with 4.1 OH per nm²", "what_changes": "the inhibitor"}], "method": {"slab": "The slab was cut from a glass that the learned potential PET-MAD-S 1.6 quenched from the melt, and that r²SCAN+rVV10 relaxed to zero stress. Its lower part is held, and the cut bonds there are capped with H or OH. That potential chose which silanols to condense, and annealed the top, and r²SCAN+rVV10 then chose among several forms. Learned potentials proposed the layer's packing. For this record DFT relaxed all but the 34 held atoms of the slab's 145 (Si₃₁C₁₀H₄₀N₄O₆₀), in a periodic cell of 12.05 by 12.04 Å at 91° (1.45 nm²) that is 30 Å high. Those atoms and that height are the full layer's.", "dft": "Plane-wave PAW DFT, with a cutoff of 540 eV (around which the plane waves fade out), the Γ point alone, Gaussian smearing of 0.01 eV and a dipole correction. Each gas is one molecule in a box, at the same cutoff. Structures were converged on r²SCAN+rVV10's own forces, to 0.05 eV/Å, or at worst 0.1, unless a doubt says otherwise, by our optimiser, in which a learned potential only chooses the next point. Each energy is then a single point with a search for lower electronic states, magnetic ones included. The values in HSE06-D3(BJ), optB88-vdW and rev-vdW-DF2 are such single points on r²SCAN+rVV10's structures, and not those methods' own minima or saddles.", "search": "The structures were proposed by the potential PET-MAD (PET-MAD-S 1.6, learned from r²SCAN without spin), with D3(BJ) added. For binding, the whole precursor was dropped on the layer from up to 32 starts, and the lowest were briefly annealed with the layer. A reaction's own start counts as bound too, unless the potential's way in to it has a hump that would hinder it. A lower start behind such a hump is noted, or listed as a reaction if it binds by over 1.8 eV. Each search's energies count from the lowest, in DFT, of a few forms of the layer alone, among them any lower one that it had itself made. These reactions were searched, unless a note says otherwise: the sort that is fastest on the clean face and up to two others, at the roomiest places that the layer leaves, and the likeliest of a few sorts of attack on the inhibitor. For each, the precursor was lowered into the layer from up to 32 starts, held with its bonds half made, and annealed. The lowest structures were climbed to saddles, or scanned along those bonds. Where the top was low, the precursor was also drawn back out by stages, to look for a higher point on its way in. DFT then converged the best path's top and its products, but didn't follow the path between them. A saddle has a negative curvature in DFT along the reacting bonds, and may have soft unstable motions besides. Where none was reached, the top is a structure that springs held, without the springs' energy, which can lie above or below the true saddle. Where the way in has a top too, the values are for the one whose free energy at 500 K is estimated to be higher, and each rate takes whichever is higher by its own method and temperature. A second learned potential also annealed some of the best structures, and its structure is used where DFT found that clearly lower. A lower pose or path, or another reaction altogether, may exist.", "states": "All of these are r²SCAN+rVV10's, unless a key names another method. An atom's number is its place in the cell, and a bonded neighbour is any atom within about 1.3 times the sum of the covalent radii, which at a saddle can be a mere contact. Energies count from the surface before the step, with any arriving gas far away. Atoms' moments are Hirshfeld's. A slab's gap and edges are those of the whole thin slab at its k-points, surface states and underside included, so they aren't the material's own. The dipole is the whole cell's, and is positive where its positive end is on top. The room above a site is the mean distance to the inhibitors' nearest heavy atom from points 1.5, 3 and 4.5 Å above it, each counted up to 6 Å. Positions are those of the precursor and the atoms that hold it, with the vacuum along +z.", "rates": "Rates are by transition-state theory, from each named method's energies on r²SCAN+rVV10's structures, with a value for each temperature. The spread is the range of the methods' logarithms. rev-vdW-DF2 and optB88-vdW are close kin, so their agreement shows little. Gases are ideal, with their translation, rigid rotation, symmetry number and spin. Calculated vibrations are r²SCAN+rVV10's harmonic ones, of the whole molecule and of the surface's light atoms that it engages. A small imaginary one counts as real, and any under 50 cm⁻¹ is raised to that. Vibrations from the clean face are r²SCAN+rVV10's harmonic ones for the same sort of state without the inhibitor, so they leave out any entropy that crowding takes. Estimated vibrations come from a rule of ours, which turns a gas's rigid motions into soft vibrations and is fitted to calculated ones, so their prefactors are only typical ones. On 919 calculated states, most of them outside that fit, it misses the free energy's thermal part by 12% on average (about 13-fold in a rate at 280 °C), and by far more with bulky ligands, so it's shifted to match a like calculated state where there is one. Every site is taken to cover 0.2 nm², to match the calculated one, to ignore its neighbours and to trap each molecule that strikes it while it's empty. Desorption follows from that by detailed balance. “At once” marks a constant over kT/h, about 10¹³ s⁻¹, where this theory fails and no spread is given. A reaction's rate is how fast an unreacted site is converted for good, if that were its only reaction. A product can fall back until its by-product leaves, or until a further step uses it up, which is assumed to take a second. Only the time that a site spends unreacted is counted, so a rate can exceed that step's. The rate includes the wait for a molecule, so it can't exceed the collisions, and methods that all reach that limit may still differ on the barrier. Tunnelling, other conformers and a weakly bound molecule's free gliding are left out, so the spread isn't the whole error. These are single steps on an ideal face, and not rates of growth."}, "known_errors": ["This method's transition states missed our check against measurements: r²SCAN+rVV10 put 18 of 19, mostly of small molecules on silicon and metals, lower against the gas than experiments do, and was off by 0.38 eV on average (76% of their mean size, or 3.7 decades in a rate at 250 °C), and rev-vdW-DF2 by 0.30 eV (59%). A second check judged r²SCAN+rVV10's mean errors by pass marks that we fixed beforehand. Its measurements are mostly of small molecules, and its desorptions mostly of weakly bound ones, near 200 K. The 55 free-energy barriers to desorption from metals were 22% off, mostly too high, which passes, but is no better than guessing one value for all (rev-vdW-DF2 was 30% off, mostly too low, and misses). Without Au and Ag r²SCAN+rVV10's error is 32%, which would miss. The 31 on bare oxides and graphite were 18% off, which passes (rev-vdW-DF2 was 29% off, and misses). The 20 prefactors of desorption were 1.5 decades off, mostly too high, which only just passes, but is no better than guessing one value for all. The 16 free-energy barriers to a first reaction on metals were 26% off, mostly too low, which misses (rev-vdW-DF2 was 26% off, mostly too low, and misses). The 14 free-energy barriers to a layer's decomposition on metals were 51% off, mostly too high, which misses, and is no better than guessing one value for all (rev-vdW-DF2 was 50% off, and misses). The worst was four times too high, in a perfect layer that left its fragments no free site, and 3 more layers gave no value. The 10 chances that a precursor reacts at a collision were 4.2 decades off, too high in 8, which misses, and is no better than guessing one value for all (rev-vdW-DF2 was 4.0 decades off, too high in 8, and misses). About half of those references are our estimates from the dose that saturates a face, whereas the calculation is for its best site. The 12 chances that H₂ or CH₄ reacts at a collision with a metal were 1.6 decades off, too high in 12, which passes (rev-vdW-DF2 was 1.0 decades off, too high in 10, and passes). The 43 full layers' densities were 27% off, which misses. On metals the outcome was right for 42 of 43 molecules that react on heating, and 18 of 27 that leave whole, which misses. Another 5 of its slowest cases hadn't ended. No rate was checked for a precursor of Mo, Ru or Hf, on a native oxide, or for any precursor on a layer.", "The layer is one packing in a small periodic cell, on an ideal slab, and a missing molecule repeats in every cell. A real layer has a range of gaps, and boundaries and dirt, and can spread aside to make room. A co-reactant can also change it, as by hydrolysing a silane's remaining ligands. So these numbers don't say whether a real film grows. No barrier in a layer has been checked against a measurement.", "Forty cases on layers were searched again, from another seed and with twice the effort. In r²SCAN+rVV10, 76 bound states moved by 0.06 eV on average (5% of the binding), and three were lower by 0.2 to 0.9 eV. 126 reactions' tops moved by 0.15 eV (13% of their mean distance from the gas's level): 12 were lower by 0.2 to 1.3 eV, and 14 higher by 0.2 to 1.0. So the fastest rate at 250 °C moved over a hundredfold on 17 of 75 faces. Both searches share their potentials and their rules for sites, and can miss the same path.", "Outside the rates, energies are electronic ones, extrapolated to no smearing, with no zero-point, thermal or entropy terms and no spin–orbit coupling. They hold for this slab and coverage, and the slab's size wasn't varied for this case.", "These are calculated steps on ideal slabs, and no forecast of whether or where a film grows, even where the methods agree. A rule that we built on such steps called 22 of 50 published cases of selective deposition rightly (44%), where always saying “no selectivity” gets 25.", "The SiO₂ slab isn't in its lowest form. The values here count from the slab as it was prepared, unless they say otherwise."], "doubts": ["This is one patch of 1.5 nm² of one glass, whose sites differ from each other and from other patches'. It has strained small rings, and hollows about 5 Å deep."], "on_the_full_layer": {"the_layer_alone": {"room_above_the_roomiest_site_Å": 4.0, "gap_eV": {"r²SCAN+rVV10": 3.68, "HSE06-D3(BJ)": 4.6}, "band_edges_from_the_vacuum_eV": {"r²SCAN+rVV10": {"highest_filled": -4.87, "lowest_empty": -1.2}, "HSE06-D3(BJ)": {"highest_filled": -5.55, "lowest_empty": -0.95}}, "dipole_e_Å": 0.08}, "binding": {"doubts": ["Some of these results are doubtful; see the notes after them."], "value": {"quantity": "adsorption energy of the whole precursor, which is negative where it binds", "eV": {"r²SCAN+rVV10": -0.86, "HSE06-D3(BJ)": -0.73, "optB88-vdW": -0.98, "rev-vdW-DF2": -0.71}, "agreement": "The slab's 4 methods with dispersion agree on the sign, and span 0.27 eV, or 31% of r²SCAN+rVV10's value."}, "held_by": "the charge that it has traded with the surface, with hydrogen bonding of its Cl to the face's H", "shortest_distances_Å": {"its Cl to the face's H": 2.17}, "height_of_its_Mo_above_the_undisturbed_layer's_highest_heavy_atom_Å": 0.2, "bader_charge_of_the_bound_molecule_e": -0.49, "notes": ["HSE06-D3(BJ)'s values are less sure, since the program warned of the bound precursor (gap may close)."], "notes_on_the_results": {"doubts": ["The bound precursor is partly or wholly an ion, with no bond to the face or the layer. Such ions repel, so this binding holds only for about one to a cell, and doesn't show that they would fill the sites."]}}, "reactions": [{"sort": "exchange of its Cl with the face's O–H", "equation": "O–H* + MoCl₅ → O–MoCl₄* + HCl"}, {"sort": "an attack across the Si–O bond that anchors the inhibitor", "equation": "O–[C₅H₁₅N₂Si]* + MoCl₅ → O–MoCl₄* + [C₅H₁₅N₂Si]Cl", "outcome": "DFT converged a saddle, which in the learned potential leads from the whole precursor to the products. On the way in between the inhibitors, the potential found no hump that lay above both its own top of the reaction and a level 1.1 eV under the gas.", "values": [{"quantity": "energy of the saddle, from the layer and the gas apart", "eV": {"r²SCAN+rVV10": 1.06, "HSE06-D3(BJ)": 1.22, "optB88-vdW": 1.03, "rev-vdW-DF2": 1.31}, "agreement": "The slab's 4 methods with dispersion agree on the sign, and span 0.28 eV, or 26% of r²SCAN+rVV10's value."}, {"quantity": "barrier, from the bound precursor to the saddle", "eV": {"r²SCAN+rVV10": 1.92, "HSE06-D3(BJ)": 1.95, "optB88-vdW": 2.01, "rev-vdW-DF2": 2.02}, "agreement": "The slab's 4 methods with dispersion span 0.10 eV, or 5% of r²SCAN+rVV10's value."}, {"quantity": "reaction energy with all the products on the surface, from the layer and the gas apart", "eV": {"r²SCAN+rVV10": -0.04, "HSE06-D3(BJ)": 0.01, "optB88-vdW": -0.18, "rev-vdW-DF2": 0.12}, "agreement": "The slab's 4 methods with dispersion disagree on the sign, and span 0.30 eV, about a value near zero."}, {"quantity": "reaction energy with its last product in the gas, from the layer and the gas apart", "eV": {"r²SCAN+rVV10": 0.3, "HSE06-D3(BJ)": 0.2, "optB88-vdW": 0.42, "rev-vdW-DF2": 0.32}, "agreement": "The slab's 4 methods with dispersion agree on the sign, and span 0.22 eV, or 73% of r²SCAN+rVV10's value."}], "notes": ["HSE06-D3(BJ)'s values are less sure, since the program warned of the reaction's top (gap may close)."], "states": [{"state": "the reaction's top", "energy_eV": 1.06, "lengths_Å": {"Si123–Cl147": 2.23, "Mo146–O95": 2.16, "Si123–O95": 2.18, "Mo146–Cl147": 2.48}, "height_of_its_Mo_above_the_undisturbed_layer's_highest_heavy_atom_Å": -1.2, "bonded_neighbours_Å": {"O95": "Si72 1.65, Si123 2.18, Mo146 2.16", "Si123": "N129 1.73, N138 1.80, C124 1.86, O95 2.18, Cl147 2.23", "Mo146": "O95 2.16, Cl150 2.29, Cl151 2.33, Cl148 2.35, Cl149 2.36, Cl147 2.48", "Cl147": "Si123 2.23, Mo146 2.48"}, "bader_charges_e": {"O95": -1.52, "Si123": 3.05, "Mo146": 2.01, "Cl147": -0.68}, "moments_muB": {"cell": 1.0, "Mo146": 1.52, "N138": -0.26, "N115": -0.15, "N106": -0.14}, "gap_eV": {"r²SCAN+rVV10": 0.08, "HSE06-D3(BJ)": 0.13}, "dipole_e_Å": -0.36}, {"state": "the products on the surface", "energy_eV": -0.04, "lengths_Å": {"Si123–Cl147": 2.23, "Mo146–O95": 1.89, "Si123–O95": 3.66, "Mo146–Cl147": 2.59}, "height_of_its_Mo_above_the_undisturbed_layer's_highest_heavy_atom_Å": -1.4, "bonded_neighbours_Å": {"O95": "Si72 1.64, Mo146 1.89", "Si123": "N129 1.69, N138 1.70, C124 1.83, Cl147 2.23", "Mo146": "O95 1.89, Cl151 2.28, Cl150 2.30, Cl149 2.31, Cl148 2.46, Cl147 2.59", "Cl147": "Si123 2.23, Mo146 2.59"}, "bader_charges_e": {"O95": -1.33, "Si123": 3.05, "Mo146": 2.18, "Cl147": -0.71}, "moments_muB": {"cell": 1.0, "Mo146": 1.08, "N115": -0.12}, "gap_eV": {"r²SCAN+rVV10": 0.03, "HSE06-D3(BJ)": 0.12}, "dipole_e_Å": -0.33}, {"state": "the surface without what leaves", "energy_eV": 0.3, "lengths_Å": {"Mo146–O95": 1.83}, "height_of_its_Mo_above_the_undisturbed_layer's_highest_heavy_atom_Å": -2.4, "bonded_neighbours_Å": {"O95": "Si72 1.68, Mo146 1.83", "Mo146": "O95 1.83, Cl151 2.24, Cl150 2.24, Cl149 2.32, Cl148 2.32"}, "bader_charges_e": {"O95": -1.28, "Mo146": 2.21}, "moments_muB": {"cell": 1.0, "Mo146": 0.8}, "gap_eV": {"r²SCAN+rVV10": 0.22, "HSE06-D3(BJ)": 1.05}, "dipole_e_Å": -0.3}]}], "not_searched": ["The clean face's reaction MoCl₅ → MoCl₄* + Cl* wasn't searched here."], "rates": {"celsius": [250, 400, 550], "gas_pressure_Pa": 10, "log10_collisions_with_a_site_per_second": [4.1, 4.1, 4.0], "the_whole_molecule": {"vibrations": "estimated", "entropy_of_adsorption_J_per_mol_K_at_400_C_and_1_bar": -166, "desorption": {"log10_prefactor_per_second_at_400_C": 16.5, "arrhenius_activation_energy_eV_at_400_C": {"r²SCAN+rVV10": 0.71, "rev-vdW-DF2": 0.57, "optB88-vdW": 0.84, "HSE06-D3(BJ)": 0.58}, "log10_rate_constant_per_second": {"r²SCAN+rVV10": [9.7, 11.2, 12.2], "rev-vdW-DF2": [11.1, 12.3, 13.1], "optB88-vdW": [8.5, 10.3, 11.4], "HSE06-D3(BJ)": [10.9, 12.2, 12.9], "spread": [2.6, 2.0, 1.7]}}, "log10_share_of_sites_taken_if_it_did_not_react": {"r²SCAN+rVV10": [-5.5, -7.1, -8.1], "rev-vdW-DF2": [-6.9, -8.2, -9.0], "optB88-vdW": [-4.3, -6.2, -7.4], "HSE06-D3(BJ)": [-6.7, -8.1, -8.9], "spread": [2.6, 2.0, 1.6]}}, "reactions": [{"equation": "O–H* + MoCl₅ → O–MoCl₄* + HCl"}, {"equation": "O–[C₅H₁₅N₂Si]* + MoCl₅ → O–MoCl₄* + [C₅H₁₅N₂Si]Cl, where the inhibitor's group is in square brackets", "vibrations": "estimated", "over_its_transition_state_from_the_bound_molecule": {"log10_prefactor_per_second_at_400_C": 12.2, "log10_rate_constant_per_second": {"r²SCAN+rVV10": [-6.0, -2.0, 0.6], "rev-vdW-DF2": [-7.0, -2.7, 0.0], "optB88-vdW": [-6.9, -2.7, 0.1], "HSE06-D3(BJ)": [-6.4, -2.2, 0.4], "spread": [1.0, 0.7, 0.6]}}, "log10_rate_per_site_per_second_if_it_were_the_only_reaction": {"r²SCAN+rVV10": [-11.6, -9.1, -7.5], "rev-vdW-DF2": [-13.9, -11.0, -9.0], "optB88-vdW": [-11.2, -8.9, -7.3], "HSE06-D3(BJ)": [-13.1, -10.3, -8.5], "spread": [2.7, 2.1, 1.7]}}]}}, "on_the_layer_with_one_molecule_missing": {"the_layer_alone": {"room_above_the_roomiest_site_Å": 6.0, "gap_eV": {"r²SCAN+rVV10": 3.97, "HSE06-D3(BJ)": 4.86}, "band_edges_from_the_vacuum_eV": {"r²SCAN+rVV10": {"highest_filled": -5.26, "lowest_empty": -1.29}, "HSE06-D3(BJ)": {"highest_filled": -5.94, "lowest_empty": -1.09}}, "dipole_e_Å": 0.03}, "binding": {"value": {"quantity": "adsorption energy of the whole precursor, which is negative where it binds", "eV": {"r²SCAN+rVV10": -1.32, "HSE06-D3(BJ)": -1.32, "optB88-vdW": -1.46, "rev-vdW-DF2": -1.12}, "agreement": "The slab's 4 methods with dispersion agree on the sign, and span 0.34 eV, or 26% of r²SCAN+rVV10's value."}, "held_by": "bonding of its Mo to the face's O and hydrogen bonding of its Cl to the face's H", "shortest_distances_Å": {"its Cl to the face's H": 2.02, "its Mo to the face's O": 2.34}, "height_of_its_Mo_above_the_undisturbed_layer's_highest_heavy_atom_Å": -1.8, "bader_charge_of_the_bound_molecule_e": -0.22}, "reactions": [{"sort": "exchange of its Cl with the face's O–H", "equation": "O–H* + MoCl₅ → O–MoCl₄* + HCl", "outcome": "DFT converged a saddle, which in the learned potential leads from the whole precursor to the products. On the way in between the inhibitors, the potential found no hump that lay above both its own top of the reaction and a level 1.1 eV under the gas.", "values": [{"quantity": "energy of the saddle, from the layer and the gas apart", "eV": {"r²SCAN+rVV10": -0.5, "HSE06-D3(BJ)": -0.56, "optB88-vdW": -0.73, "rev-vdW-DF2": -0.4}, "agreement": "The slab's 4 methods with dispersion agree on the sign, and span 0.33 eV, or 66% of r²SCAN+rVV10's value."}, {"quantity": "barrier, from the bound precursor to the saddle", "eV": {"r²SCAN+rVV10": 0.82, "HSE06-D3(BJ)": 0.77, "optB88-vdW": 0.73, "rev-vdW-DF2": 0.72}, "agreement": "The slab's 4 methods with dispersion span 0.10 eV, or 12% of r²SCAN+rVV10's value."}, {"quantity": "that top less the same reaction's on the clean face, each from its own reactants apart, in its own cell and at its own best site, which needn't be the same one", "eV": {"r²SCAN+rVV10": -0.09, "HSE06-D3(BJ)": -0.05, "optB88-vdW": -0.11, "rev-vdW-DF2": -0.09}, "agreement": "The slab's 4 methods with dispersion agree on the sign, and span 0.06 eV, about a value near zero."}, {"quantity": "reaction energy with all the products on the surface, from the layer and the gas apart", "eV": {"r²SCAN+rVV10": -0.67, "HSE06-D3(BJ)": -0.77, "optB88-vdW": -0.93, "rev-vdW-DF2": -0.58}, "agreement": "The slab's 4 methods with dispersion agree on the sign, and span 0.35 eV, or 52% of r²SCAN+rVV10's value."}, {"quantity": "reaction energy with its last product in the gas, from the layer and the gas apart", "eV": {"r²SCAN+rVV10": -0.31, "HSE06-D3(BJ)": -0.42, "optB88-vdW": -0.53, "rev-vdW-DF2": -0.24}, "agreement": "The slab's 4 methods with dispersion agree on the sign, and span 0.29 eV, or 94% of r²SCAN+rVV10's value."}], "states": [{"state": "the reaction's top", "energy_eV": -0.5, "lengths_Å": {"H98–Cl126": 1.32, "Mo124–O95": 1.99, "O97–H98": 1.69, "H96–O97": 0.99, "Mo124–Cl126": 3.59, "O95–H96": 1.76}, "height_of_its_Mo_above_the_undisturbed_layer's_highest_heavy_atom_Å": -1.9, "bonded_neighbours_Å": {"O95": "Si72 1.63, Mo124 1.99", "H96": "O97 0.99", "O97": "H96 0.99, Si74 1.62", "H98": "Cl126 1.32", "Mo124": "O95 1.99, Cl127 2.22, Cl125 2.24, Cl129 2.25, Cl128 2.30", "Cl126": "H98 1.32"}, "bader_charges_e": {"O95": -1.41, "H96": 0.65, "O97": -1.47, "H98": 0.4, "Mo124": 2.15, "Cl126": -0.43}, "moments_muB": {"cell": 1.0, "Mo124": 0.94}, "gap_eV": {"r²SCAN+rVV10": 0.21, "HSE06-D3(BJ)": 0.62}, "dipole_e_Å": -0.26}, {"state": "the products on the surface", "energy_eV": -0.67, "lengths_Å": {"H98–Cl126": 1.3, "Mo124–O95": 1.98, "O97–H98": 1.82, "H96–O97": 0.98, "Mo124–Cl126": 5.39, "O95–H96": 1.83}, "height_of_its_Mo_above_the_undisturbed_layer's_highest_heavy_atom_Å": -2.2, "bonded_neighbours_Å": {"O95": "Si72 1.64, Mo124 1.98", "H96": "O97 0.98", "O97": "H96 0.98, Si74 1.62", "H98": "Cl126 1.30", "Mo124": "O95 1.98, Cl125 2.23, Cl127 2.23, Cl129 2.25, Cl128 2.31", "Cl126": "H98 1.30"}, "bader_charges_e": {"O95": -1.4, "H96": 0.65, "O97": -1.48, "H98": 0.38, "Mo124": 2.14, "Cl126": -0.4}, "moments_muB": {"cell": 1.0, "Mo124": 0.93}, "gap_eV": {"r²SCAN+rVV10": 0.2, "HSE06-D3(BJ)": 0.64}, "dipole_e_Å": -0.33}, {"state": "the surface without what leaves", "energy_eV": -0.31, "lengths_Å": {"Mo124–O95": 1.96, "H96–O97": 0.97, "O95–H96": 1.89}, "height_of_its_Mo_above_the_undisturbed_layer's_highest_heavy_atom_Å": -2.2, "bonded_neighbours_Å": {"O95": "Si72 1.63, Mo124 1.96", "H96": "O97 0.97", "O97": "H96 0.97, Si74 1.60", "Mo124": "O95 1.96, Cl125 2.22, Cl127 2.23, Cl129 2.25, Cl128 2.31"}, "bader_charges_e": {"O95": -1.39, "H96": 0.64, "O97": -1.48, "Mo124": 2.15}, "moments_muB": {"cell": 1.0, "Mo124": 0.9}, "gap_eV": {"r²SCAN+rVV10": 0.24, "HSE06-D3(BJ)": 0.78}, "dipole_e_Å": -0.11}], "positions_Å": {"the reaction's top": "Si72 8.37 6.45 14.72; Si74 7.39 1.94 14.77; O95 7.29 5.65 15.64; H96 7.52 3.92 15.84; O97 7.48 2.96 16.03; H98 6.37 2.69 17.28; Mo124 5.52 5.84 16.53; Cl125 4.67 4.42 15.02; Cl126 5.40 2.64 18.17; Cl127 5.28 7.92 15.79; Cl128 3.48 5.94 17.61; Cl129 6.63 5.82 18.48"}}, {"sort": "an attack across the Si–O bond that anchors the inhibitor", "equation": "O–[C₅H₁₅N₂Si]* + MoCl₅ → O–MoCl₄* + [C₅H₁₅N₂Si]Cl", "outcome": "DFT converged a saddle, which in the learned potential leads from the whole precursor to the products. On the way in between the inhibitors, the potential found no hump that lay above both its own top of the reaction and a level 1.1 eV under the gas.", "values": [{"quantity": "energy of the saddle, from the layer and the gas apart", "eV": {"r²SCAN+rVV10": 1.72, "HSE06-D3(BJ)": 1.86, "optB88-vdW": 1.59, "rev-vdW-DF2": 1.82}, "agreement": "The slab's 4 methods with dispersion agree on the sign, and span 0.27 eV, or 16% of r²SCAN+rVV10's value."}, {"quantity": "barrier, from the bound precursor to the saddle", "eV": {"r²SCAN+rVV10": 3.05, "HSE06-D3(BJ)": 3.18, "optB88-vdW": 3.05, "rev-vdW-DF2": 2.94}, "agreement": "The slab's 4 methods with dispersion span 0.24 eV, or 8% of r²SCAN+rVV10's value."}, {"quantity": "reaction energy with all the products on the surface, from the layer and the gas apart", "eV": {"r²SCAN+rVV10": -0.2, "HSE06-D3(BJ)": -0.42, "optB88-vdW": -0.39, "rev-vdW-DF2": -0.13}, "agreement": "The slab's 4 methods with dispersion agree on the sign, and span 0.29 eV, or 145% of r²SCAN+rVV10's value."}, {"quantity": "reaction energy with its last product in the gas, from the layer and the gas apart", "eV": {"r²SCAN+rVV10": 0.42, "HSE06-D3(BJ)": 0.24, "optB88-vdW": 0.52, "rev-vdW-DF2": 0.44}, "agreement": "The slab's 4 methods with dispersion agree on the sign, and span 0.28 eV, or 67% of r²SCAN+rVV10's value."}], "states": [{"state": "the reaction's top", "energy_eV": 1.72, "lengths_Å": {"Si101–Cl125": 2.54, "Mo124–O92": 2.25, "Si101–O92": 2.18, "Mo124–Cl125": 2.37}, "height_of_its_Mo_above_the_undisturbed_layer's_highest_heavy_atom_Å": -0.8, "bonded_neighbours_Å": {"O92": "Si71 1.68, Si101 2.18, Mo124 2.25", "Si101": "N107 1.71, N116 1.75, C102 1.89, O92 2.18, Cl125 2.54", "Mo124": "Cl127 2.25, Cl126 2.27, Cl128 2.30, Cl129 2.34, Cl125 2.37, O92 2.25", "Cl125": "Mo124 2.37, Si101 2.54"}, "bader_charges_e": {"O92": -1.52, "Si101": 2.97, "Mo124": 2.12, "Cl125": -0.55}, "moments_muB": {"cell": 1.0, "Mo124": 0.96, "N107": -0.12}, "gap_eV": {"r²SCAN+rVV10": 0.42, "HSE06-D3(BJ)": 0.88}, "dipole_e_Å": -0.12}, {"state": "the products on the surface", "energy_eV": -0.2, "lengths_Å": {"Si101–Cl125": 2.08, "Mo124–O92": 1.92, "Si101–O92": 5.37, "Mo124–Cl125": 4.33}, "height_of_its_Mo_above_the_undisturbed_layer's_highest_heavy_atom_Å": -0.8, "bonded_neighbours_Å": {"O92": "Si71 1.62, Mo124 1.92", "Si101": "N107 1.70, N116 1.75, C102 1.86, Cl125 2.08", "Mo124": "O92 1.92, Cl128 2.22, Cl129 2.23, Cl127 2.25, Cl126 2.31", "Cl125": "Si101 2.08"}, "bader_charges_e": {"O92": -1.36, "Si101": 3.08, "Mo124": 2.19, "Cl125": -0.8}, "moments_muB": {"cell": 1.0, "Mo124": 0.82}, "gap_eV": {"r²SCAN+rVV10": 0.24, "HSE06-D3(BJ)": 1.04}, "dipole_e_Å": -0.5}, {"state": "the surface without what leaves", "energy_eV": 0.42, "lengths_Å": {"Mo124–O92": 1.8}, "height_of_its_Mo_above_the_undisturbed_layer's_highest_heavy_atom_Å": -1.5, "bonded_neighbours_Å": {"O92": "Si71 1.65, Mo124 1.80", "Mo124": "O92 1.80, Cl126 2.24, Cl128 2.24, Cl127 2.29, Cl129 2.36"}, "bader_charges_e": {"O92": -1.27, "Mo124": 2.23}, "moments_muB": {"cell": 1.0, "Mo124": 0.78}, "gap_eV": {"r²SCAN+rVV10": 0.89, "HSE06-D3(BJ)": 2.11}, "dipole_e_Å": -0.7}]}], "not_searched": ["The clean face's reaction MoCl₅ → MoCl₄* + Cl* wasn't searched here."], "rates": {"celsius": [250, 400, 550], "gas_pressure_Pa": 10, "log10_collisions_with_a_site_per_second": [4.1, 4.1, 4.0], "the_whole_molecule": {"vibrations": "estimated", "entropy_of_adsorption_J_per_mol_K_at_400_C_and_1_bar": -200, "desorption": {"log10_prefactor_per_second_at_400_C": 18.3, "arrhenius_activation_energy_eV_at_400_C": {"r²SCAN+rVV10": 1.28, "rev-vdW-DF2": 1.07, "optB88-vdW": 1.42, "HSE06-D3(BJ)": 1.28}, "log10_rate_constant_per_second": {"r²SCAN+rVV10": [6.0, 8.8, 10.5], "rev-vdW-DF2": [7.9, 10.3, 11.7], "optB88-vdW": [4.6, 7.7, 9.6], "HSE06-D3(BJ)": [6.0, 8.8, 10.5], "spread": [3.3, 2.6, 2.1]}}, "log10_share_of_sites_taken_if_it_did_not_react": {"r²SCAN+rVV10": [-1.9, -4.7, -6.4], "rev-vdW-DF2": [-3.8, -6.2, -7.7], "optB88-vdW": [-0.6, -3.6, -5.6], "HSE06-D3(BJ)": [-1.9, -4.7, -6.4], "spread": [3.2, 2.6, 2.1]}}, "reactions": [{"equation": "O–H* + MoCl₅ → O–MoCl₄* + HCl", "vibrations": "calculated and from the clean face and estimated", "over_its_transition_state_from_the_bound_molecule": {"log10_prefactor_per_second_at_400_C": 13.2, "arrhenius_activation_energy_eV_at_400_C": {"r²SCAN+rVV10": 0.83, "rev-vdW-DF2": 0.72, "optB88-vdW": 0.74, "HSE06-D3(BJ)": 0.77}, "log10_rate_constant_per_second": {"r²SCAN+rVV10": [5.3, 7.0, 8.2], "rev-vdW-DF2": [6.2, 7.8, 8.8], "optB88-vdW": [6.1, 7.7, 8.7], "HSE06-D3(BJ)": [5.8, 7.4, 8.5], "spread": [0.9, 0.8, 0.6]}}, "log10_reverse_rate_constant_per_second": {"r²SCAN+rVV10": [9.0, 9.3, 9.5], "rev-vdW-DF2": [8.9, 9.3, 9.5], "optB88-vdW": [8.7, 9.1, 9.3], "HSE06-D3(BJ)": [8.5, 9.0, 9.2], "spread": [0.5, 0.3, 0.3]}, "desorption_of_its_by_product": {"log10_prefactor_per_second_at_400_C": 14.3, "arrhenius_activation_energy_eV_at_400_C": {"r²SCAN+rVV10": 0.25, "rev-vdW-DF2": 0.23, "optB88-vdW": 0.29, "HSE06-D3(BJ)": 0.24}, "log10_rate_constant_per_second": {"r²SCAN+rVV10": [11.9, 12.5, 12.8], "rev-vdW-DF2": [12.0, 12.6, 12.9], "optB88-vdW": [11.5, 12.1, 12.5], "HSE06-D3(BJ)": [12.0, 12.5, 12.8], "spread": [0.5, 0.5, 0.4]}}, "log10_chance_that_a_colliding_molecule_reacts_before_it_leaves": {"r²SCAN+rVV10": [-0.8, -1.7, -2.3], "rev-vdW-DF2": [-1.7, -2.5, -2.9], "optB88-vdW": [0.0, -0.3, -1.0], "HSE06-D3(BJ)": [-0.4, -1.3, -2.0], "spread": [1.7, 2.2, 1.9]}, "log10_rate_per_site_per_second_if_it_were_the_only_reaction": {"r²SCAN+rVV10": [3.3, 2.3, 1.7], "rev-vdW-DF2": [2.4, 1.6, 1.1], "optB88-vdW": [4.1, 3.8, 3.1], "HSE06-D3(BJ)": [3.7, 2.7, 2.0], "spread": [1.7, 2.2, 2.0]}}, {"equation": "O–[C₅H₁₅N₂Si]* + MoCl₅ → O–MoCl₄* + [C₅H₁₅N₂Si]Cl, where the inhibitor's group is in square brackets", "vibrations": "estimated", "over_its_transition_state_from_the_bound_molecule": {"log10_prefactor_per_second_at_400_C": 13.2, "log10_rate_constant_per_second": {"r²SCAN+rVV10": [-16.7, -10.0, -5.8], "rev-vdW-DF2": [-15.6, -9.2, -5.1], "optB88-vdW": [-16.7, -10.1, -5.8], "HSE06-D3(BJ)": [-18.0, -11.1, -6.6], "spread": [2.4, 1.9, 1.5]}}, "log10_rate_per_site_per_second_if_it_were_the_only_reaction": {"r²SCAN+rVV10": [-18.5, -14.7, -12.2], "rev-vdW-DF2": [-19.4, -15.4, -12.8], "optB88-vdW": [-17.4, -13.7, -11.4], "HSE06-D3(BJ)": [-19.9, -15.7, -13.1], "spread": [2.5, 2.0, 1.7]}}]}}, "run_times": ["annealing of the layer with the learned potential PET-MAD and D3(BJ), 2 runs (123 to 145 atoms): 375 to 415 s each on 16 vCPUs (AMD EPYC).", "search for the precursor's poses on the layer with the learned potential PET-MAD and D3(BJ), 2 runs (129 to 151 atoms): 645 to 805 s each on 16 vCPUs (AMD EPYC).", "search for the precursor's reaction in the layer with the learned potential PET-MAD and D3(BJ), 4 runs (129 to 151 atoms): 1,982 to 6,289 s each on 16 vCPUs (AMD EPYC).", "r²SCAN+rVV10 relaxation of a molecule in the DFT code, with the learned potential PET-MAD choosing the steps, 4 runs (2 to 24 atoms): 15 to 275 s each on 8 vCPUs (AMD EPYC, Intel Xeon).", "r²SCAN+rVV10 single point of a molecule in the DFT code, with a search for lower electronic states, 4 runs (2 to 24 atoms): 16 to 167 s each on 8 vCPUs (AMD EPYC, Intel Xeon).", "r²SCAN+rVV10 relaxation, with the learned potential PET-MAD choosing the steps, 18 runs (105 to 151 atoms): 24 to 1,668 s each on 16 vCPUs (AMD EPYC, Intel Xeon).", "anneals by molecular dynamics, and relaxations with a learned potential, and not DFT, 6 runs (129 to 151 atoms): 110 to 195 s each on one shared H100.", "r²SCAN+rVV10 single point, with a search for lower electronic states, 17 runs (105 to 151 atoms): 39 to 570 s each on 16 vCPUs (AMD EPYC, Intel Xeon).", "r²SCAN+rVV10 search for a saddle in the DFT code, with the learned potential PET-MAD choosing the steps, 5 runs (129 to 151 atoms): 248 to 1,071 s each on 16 vCPUs (AMD EPYC, Intel Xeon).", "rev-vdW-DF2 single point, with a search for lower electronic states, 3 runs (123 to 145 atoms): 44 to 104 s each on 16 vCPUs (AMD EPYC, Intel Xeon).", "optB88-vdW single point, with a search for lower electronic states, 3 runs (123 to 145 atoms): 58 to 131 s each on 16 vCPUs (Intel Xeon).", "HSE06-D3(BJ) single point, with a search for lower electronic states, 3 runs (123 to 145 atoms): 152 to 784 s each on 16 vCPUs (AMD EPYC, Intel Xeon).", "rev-vdW-DF2 single point of a molecule in the DFT code, with a search for lower electronic states, 4 runs (2 to 24 atoms): 15 to 298 s each on 8 vCPUs (AMD EPYC, Intel Xeon).", "optB88-vdW single point of a molecule in the DFT code, with a search for lower electronic states, 4 runs (2 to 24 atoms): 11 to 301 s each on 8 vCPUs (AMD EPYC, Intel Xeon).", "HSE06-D3(BJ) single point of a molecule in the DFT code, with a search for lower electronic states (6 atoms): 16 s on one H200.", "HSE06-D3(BJ) single point of a molecule in the DFT code, with a search for lower electronic states (2 atoms): 14 s on 8 vCPUs (AMD EPYC).", "HSE06-D3(BJ) single point of a molecule in the DFT code, with a search for lower electronic states, 2 runs (24 atoms): 35 to 221 s each on 16 vCPUs (AMD EPYC, Intel Xeon).", "rev-vdW-DF2 single points on 7 structures in the DFT code, with a search for lower electronic states, 2 runs (129 to 151 atoms): 2,393 to 3,626 s each on 16 vCPUs (Intel Xeon).", "optB88-vdW single points on 7 structures in the DFT code, with a search for lower electronic states, 2 runs (129 to 151 atoms): 1,904 to 1,913 s each on 16 vCPUs (Intel Xeon).", "HSE06-D3(BJ) single points on 7 structures in the DFT code, with a search for lower electronic states, 2 runs (129 to 151 atoms): 8,895 to 10,575 s each on 16 vCPUs (Intel Xeon).", "r²SCAN+rVV10 force constants by finite differences in the DFT code, 2 runs (123 to 129 atoms): 605 to 1,623 s each on 16 vCPUs (AMD EPYC, Intel Xeon).", "r²SCAN+rVV10 force constants by finite differences in the DFT code (6 atoms): 446 s on 8 vCPUs (AMD EPYC)."]}